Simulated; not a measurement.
{"formula": "OsSbTe", "space_group": "P2_1/c", "property": "orbital make-up of the electronic states", "method": {"name": "r²SCAN, with Löwdin's projections of the states", "program": "our DFT code", "known_error": "In our tests on 61 crystals, our DFT code and VASP agreed within 0.05 eV on a centre and 1 point on a share nine times in ten, but another choice of orbitals often changes a share by 10 to 60% of itself, and typically moves a centre by 0.1 eV, or by 0.3 for an early metal's d and 0.7 for a metal's p."}, "notes": ["Our DFT code projects the states on free atoms' orbitals, made orthogonal by Löwdin's method, and our own script averages over energy, so counts and shares are approximate.", "A shell's centre is the mean energy of the middle 80% of its filled states, over all its element's atoms, and its marks are the means around their 10% and 90% points. Its count includes its share of the bonds, so a formally empty shell has one too.", "Energies are from the valence-band top, and states are counted down to −12 eV, or −17 for Sb 5s, Sb 5p, Te 5s and Te 5p. A shell may have gaps between its marks, so its centre is a mean and needn't be a level. Weight in a distant band can pull a mark far out, and the centre too.", "The shares of the highest filled and the lowest empty state are means over any states that are degenerate with them. Those within 0.3 eV can differ, since a flatter band nearby can outweigh that state.", "The rest of the states lies in shells that aren't named, such as most elements' outer s, or in no orbital, as between the atoms. Most metals' empty p shells aren't projected on, so their neighbours' counts and shares take in part of that weight.", "These states are calculated without spin–orbit coupling, which would split Os 5d, Sb 5p and Te 5p."], "caution": "The crystal's structure or ground state is in some doubt; see the notes after the results.", "structure": {"cell": {"a": 6.663, "b": 6.564, "c": 6.734, "beta": 113.63}, "sites": [["Os", "4e", 0.2238, 0.0009, 0.2051], ["Sb", "4e", 0.3598, 0.1391, 0.6154], ["Te", "4e", 0.1534, 0.6345, 0.318]], "relaxed_in": "r²SCAN", "starting_structure": "a calculated one from the Materials Project"}, "values": {"filled_shells": {"Os 5d": {"electrons_per_atom": 7.2, "centre_eV": -2.26, "lower_mark_eV": -5.0, "upper_mark_eV": -0.6}, "Sb 5s": {"electrons_per_atom": 1.7, "centre_eV": -9.21, "lower_mark_eV": -11.1, "upper_mark_eV": -5.0}, "Sb 5p": {"electrons_per_atom": 3.2, "centre_eV": -3.13, "lower_mark_eV": -6.9, "upper_mark_eV": -0.9}, "Te 5s": {"electrons_per_atom": 1.7, "centre_eV": -12.08, "lower_mark_eV": -13.2, "upper_mark_eV": -6.9}, "Te 5p": {"electrons_per_atom": 4.0, "centre_eV": -4.0, "lower_mark_eV": -6.7, "upper_mark_eV": -1.1}}, "shares_within_0.3_eV_of_the_valence_band_top_percent": {"Os 5d": 63, "Sb 5p": 15, "Te 5p": 15, "Sb 5s": 1, "Te 5s": 1, "the rest": 5}, "shares_within_0.3_eV_of_the_conduction_band_bottom_percent": {"Os 5d": 60, "Te 5p": 25, "Sb 5p": 8, "Sb 5s": 2, "Te 5s": 1, "the rest": 4}, "shares_of_the_highest_filled_state_percent": {"Os 5d": 52, "Te 5p": 21, "Sb 5p": 19, "Te 5s": 1, "Sb 5s": 1, "the rest": 7}, "shares_of_the_lowest_empty_state_percent": {"Os 5d": 63, "Te 5p": 25, "Sb 5p": 8, "the rest": 4}}, "ground_state": {"method": "r²SCAN", "program": "our DFT code", "energy_above_hull_meV_per_atom": 0, "magnetic_order": "none"}, "notes_on_the_results": {"notes": ["The remaining notes are on the crystal's structure and ground state.", "Without spin–orbit coupling, a narrow gap in r²SCAN of a compound of Sb, Te, Hg or Tl can be too wide as well as too narrow."]}, "run_times": {"this_property": ["Our DFT code, r²SCAN single point with density of states (12 atoms, 5×5×5 k-mesh, 9×9×9 k-mesh for the density of states): 29 s on 16 vCPUs (AMD EPYC)."]}}